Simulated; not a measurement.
{"property": "formation energy and charge levels of a defect in a 2D semiconductor or insulator", "host": "monolayer PtSe₂ (1T)", "formula": "PtSe2", "defect": "O on a site of Se", "symbol": "O_Se", "series": ["Atoms on a site of Se, in monolayer PtSe₂, with what is put in changing", "Monolayers with O on the site of an anion, with the host changing"], "method": "Plane-wave PAW DFT in our DFT code, on a free-standing monolayer that repeats only in its plane, with no symmetry and no vibrations. r²SCAN+rVV10 made 62 rough relaxations in a cell of 36 sites at one k-point, from different sites, remade bonds, random moves and net spins, and from the lowest neutral shapes among 120 relaxations in the learned potential PET-MAD and in another. r²SCAN+rVV10 relaxed the lowest few at each charge in the main cell of 75 sites at Γ, and HSE06, which has no dispersion here, relaxed the lowest few of those, and each charge's shape at the next. r²SCAN+rVV10 also tried HSE06's lowest. rev-vdW-DF2 relaxed only r²SCAN+rVV10's lowest, or failing that HSE06's. Each of these three functionals has its own lattice, which is held. Forces were brought under 0.025 eV/Å. The charges from −2 to +2 were tried. The screened hybrid is a single point on HSE06's structure. It is r²SCAN with a share of exact exchange that follows the sheet's calculated screening, from 6% at short range to 100% at long range. Spin–orbit coupling is only in the values that name it, which are single points with any moment along the normal. Each listed charge's lowest state in the main cell was tested by our DFT code's search for lower electronic states. A charged cell is corrected to a lone defect by our own form of the dielectric-slab correction (after Komsa and others, Phys. Rev. X 4, 031044), with r²SCAN+rVV10's static polarisabilities and the far atoms' potentials.", "lab_check_and_known_error": "This kind missed its lab check for levels, sites and ionisation energies, and passed it for the type of doping. The levels were measured by tunnelling in Mo and W dichalcogenides on substrates, while these sheets are free, and are themselves uncertain by 0.1 to 0.35 eV. With spin–orbit shifts added, HSE06's one-electron levels missed 21 measured depths by 0.30 eV on average (14% of the gap, against a mark of 10%), mostly by being shallower, and ordered 87% of clearly different pairs rightly. Its charge transition levels missed 12 by 0.29 eV (15%), the screened hybrid's by 0.27 (14%), and both ordered only 55% rightly. HSE06 had the measured type of doping in 24 of 26 cases, and the site, shape or spin in 10 of 14, some of them measured on thicker crystals, and two hosts' ionisation energies missed by 3% on average. Before doubtful measurements were set aside those were 25 of 29, 10 of 15 and, for three hosts, 6%. No formation energy was checked against a measurement. In r²SCAN+rVV10, and mostly in Mo and W dichalcogenides, a cell about twice as large moved formation energies and levels by 0.02 eV on average (under 1% of the mean energy or gap), though a shallow carrier's can move by 0.2. In that functional VASP repeated 49 formation energies to 0.02 eV on average (0.7% of their mean size), and 99 levels to under 0.01 eV (0.3% of the gap). In 59 cases from across this kind, a search with three times the starts found an HSE06 state that was over 0.1 eV lower (4% of a typical gap) at 10 of 195 charges, by up to 0.85 eV, though at none in a Mo or W dichalcogenide.", "definitions": "A defect counts as named while its guests stay near their sites and no other atom leaves its own by most of a bond. Other defects of the same atoms, such as swaps, weren't searched in full. Charge transition levels are thermodynamic, between the lowest shapes and spins found at each charge, and include the weakly screened energy of charging a sheet in vacuum. Of the band gaps, only the screened hybrid's and G₀W₀'s have that energy too, so a level just beyond another method's edge (a negative depth) can be inside a free sheet's gap. The screened hybrid's depths can be a few tenths of an eV too large, as its gap is mostly wider than G₀W₀'s and lacks spin–orbit coupling. A substrate or a dielectric would narrow the gap, and make donors and acceptors shallower. A carrier spreads over the cell if its mean weight on the outer half of the atoms is over 60% of that on all. A charge that is only such a carrier isn't counted, and a method that doesn't hold a charge has no value for its levels. A defect that is positive at mid-gap acts as a donor, and one that is negative as an acceptor, while a neutral one may still be a deep trap. There two charges are given where a level lies within 0.1 eV, and a neutral defect's spread carrier counts as given up. The screening length is 2π times the in-plane polarisability. One-electron levels are Kohn–Sham eigenvalues above that method's valence band, aligned by the far atoms with no charge correction. They're among the ten bands on either side of the last filled one, less those that spread over the cell. Without spin or spin–orbit coupling each holds two electrons. HSE06's solid reservoirs have r²SCAN+rVV10's cells, which are scaled to its own minimum unless they hold layers, chains or molecules. In a limit that is rich in one of the host's elements, the monolayer sets the other's, and no further compound is considered. A method in which the monolayer is unstable against its elements has no such limits. Heights count from the bent sheet, and nearest atoms are in Å from the defect's middle, with z along the normal. Moments are Hirshfeld's. A small v is a vacancy.", "notes": ["HSE06 suits metals poorly, so its formation energies that rest on metallic Pt are less sure, though the levels don't rest on that. In HSE06, r²SCAN+rVV10 and rev-vdW-DF2 that metal has a cohesion of about 4.9, 6.1 and 5.9 eV an atom.", "In r²SCAN+rVV10 the level to the charge +2 lies well inside the valence band, and isn't listed.", "At the charge +1, r²SCAN+rVV10 didn't hold a further hole at the defect.", "In HSE06 the level to the charge -2 lies well inside the conduction band, and isn't listed.", "In the screened hybrid the charge -1 is stable over less than 0.15 eV, which is within the method's error."], "host_values": {"lattice_constants_Å": {"HSE06": [3.692], "r²SCAN+rVV10": [3.684], "rev-vdW-DF2": [3.719]}, "bonds_in_HSE06_Å": {"Pt–Se": [2.5]}, "band_gap_eV": {"HSE06": 1.98, "screened hybrid": 2.47, "r²SCAN+rVV10": 1.57, "rev-vdW-DF2": 1.3, "r²SCAN+rVV10 with spin–orbit coupling": 1.4, "G₀W₀ from r²SCAN, on HSE06's structure": 2.35}, "valence_band_from_the_vacuum_eV": {"HSE06": -6.13, "screened hybrid": -6.44, "r²SCAN+rVV10": -5.95, "rev-vdW-DF2": -5.86, "r²SCAN+rVV10 with spin–orbit coupling": -5.75}, "static_screening_length_in_r²SCAN+rVV10_Å": 45.9, "formation_energy_eV_per_formula_unit": {"HSE06": -1.55, "r²SCAN+rVV10": -1.06, "rev-vdW-DF2": -0.88}}, "formation_energy_when_neutral_eV": {"from O₂ gas and solid Se (P3_121)": {"HSE06": 0.8, "r²SCAN+rVV10": 0.34, "rev-vdW-DF2": 0.2}, "on the two limits": "They are lower bounds, since a guest's own compounds with the host's elements may form first, which can raise them by several eV.", "Pt-rich, with O from O₂ gas": {"HSE06": 0.03, "r²SCAN+rVV10": -0.19, "rev-vdW-DF2": -0.24}, "Se-rich, with O from O₂ gas": {"HSE06": 0.8, "r²SCAN+rVV10": 0.34, "rev-vdW-DF2": 0.2}}, "charge_with_the_Fermi_level_at_mid_gap": {"HSE06": "0", "screened hybrid": "0", "r²SCAN+rVV10": "0", "rev-vdW-DF2": "0"}, "charges_stable_within_the_gap": {"HSE06": [0], "screened hybrid": [0, -1]}, "charge_transition_levels": [{"transition": "(0/-1)", "from_the_vacuum_eV": {"HSE06": -3.97, "screened hybrid": -4.08, "r²SCAN+rVV10": -4.13, "r²SCAN+rVV10 with spin–orbit coupling": -4.1}, "above_the_valence_band_eV": {"HSE06": 2.16, "screened hybrid": 2.36, "r²SCAN+rVV10": 1.82, "r²SCAN+rVV10 with spin–orbit coupling": 1.65}, "below_the_conduction_band_eV": {"HSE06": -0.18, "screened hybrid": 0.11, "r²SCAN+rVV10": -0.25, "r²SCAN+rVV10 with spin–orbit coupling": -0.25}}], "agreement_of_the_methods": "HSE06, r²SCAN+rVV10 and rev-vdW-DF2 agree on the sign of the formation energy from the elements, and span 0.60 eV, or 75% of the largest. HSE06, screened hybrid, r²SCAN+rVV10 and rev-vdW-DF2 agree on its charge at mid-gap. From the vacuum, the 3 functionals' (0/-1) levels span 0.16 eV, or 8% of HSE06's gap.", "states": [{"charge": 0, "method": "HSE06", "net_spin_μB": 0, "structure": "One O lies 0.58 Å inwards from a site of Se, with 3 Pt at 2.16 Å.", "Bader_charges_e": ["O -0.91"], "one_electron_levels_in_the_gap_eV": {"HSE06": [], "r²SCAN+rVV10 with spin–orbit coupling": ["1.35 (×2): empty"]}, "nearest_atoms": ["O 0.00 0.00 0.60", "Pt 0.00 -2.02 -0.18", "Pt -1.75 1.01 -0.18", "Pt 1.75 1.01 -0.18", "Se 0.00 2.17 -1.51", "Se 1.88 -1.09 -1.51", "Se -1.88 -1.09 -1.51", "Se 1.80 -3.09 1.20", "Se -1.80 -3.09 1.20", "Se -1.77 3.10 1.20", "Se 3.57 -0.01 1.20", "Se 1.77 3.10 1.20", "Se -3.57 -0.01 1.20"]}, {"charge": -1, "method": "HSE06", "net_spin_μB": 1, "structure": "One O lies 0.61 Å inwards from a site of Se, with 3 Pt at 2.19 Å.", "largest_moments_μB": ["Pt 0.12", "Pt 0.12", "Pt 0.12", "Se 0.05", "Se 0.05"], "Bader_charges_e": ["O -0.89"], "one_electron_levels_in_the_gap_eV": {"HSE06": ["1.66: up, filled, 52% on Se, 41% on Pt, 7% on O"], "r²SCAN+rVV10 with spin–orbit coupling": ["1.28: filled"]}, "charge_correction_eV": 0.74, "nearest_atoms": ["O 0.00 0.00 0.58", "Pt 0.00 -2.05 -0.18", "Pt 1.78 1.02 -0.18", "Pt -1.78 1.03 -0.18", "Se 0.00 2.16 -1.48", "Se 1.88 -1.08 -1.48", "Se -1.87 -1.08 -1.48", "Se 3.58 -0.02 1.21", "Se -1.80 -3.10 1.21", "Se -1.78 3.11 1.21", "Se 1.80 -3.10 1.21", "Se 1.78 3.11 1.21", "Se -3.58 -0.02 1.21"]}], "run_times": ["r²SCAN+rVV10 single point in our DFT code (36 atoms): 16 s on 4 vCPUs (AMD EPYC).", "r²SCAN+rVV10 rough relaxations of the search, up to eight in turn, in our DFT code, 14 runs (36 atoms): 34 to 1,212 s each on 4 vCPUs (AMD EPYC, Intel Xeon).", "relaxations with a learned potential, and not DFT (36 atoms): 6 s on one shared H100.", "relaxations with the learned potential PET-MAD, and not DFT (36 atoms): 54 s on 16 vCPUs (Intel Xeon).", "r²SCAN+rVV10 single point in our DFT code, 5 runs (75 atoms): 33 to 118 s each on 16 vCPUs (AMD EPYC, Intel Xeon).", "r²SCAN+rVV10 relaxation in our DFT code, 8 runs (75 atoms): 39 to 147 s each on 16 vCPUs (AMD EPYC, Intel Xeon).", "HSE06 single point in our DFT code (75 atoms): 195 s on 16 vCPUs (AMD EPYC).", "HSE06 relaxation in our DFT code, 3 runs (75 atoms): 131 to 296 s each on 16 vCPUs (AMD EPYC).", "HSE06 search for a lower electronic state in our DFT code, 2 runs (75 atoms): 34 to 42 s each on one H200.", "r²SCAN+rVV10 search for a lower electronic state in our DFT code, 3 runs (75 atoms): 133 to 1,052 s each on 16 vCPUs (AMD EPYC, Intel Xeon).", "screened hybrid single point in our DFT code (75 atoms): 23 s on one H200.", "screened hybrid single point with a search for a lower electronic state in our DFT code, 2 runs (75 atoms): 37 to 76 s each on one H200.", "rev-vdW-DF2 single point in our DFT code (75 atoms): 33 s on 16 vCPUs (AMD EPYC).", "rev-vdW-DF2 relaxation with a search for a lower electronic state in our DFT code, 3 runs (75 atoms): 35 to 142 s each on 16 vCPUs (AMD EPYC).", "r²SCAN+rVV10 spin–orbit single point in our DFT code (75 atoms): 12 s on one H100.", "r²SCAN+rVV10 spin–orbit single point with a search for a lower electronic state in our DFT code, 2 runs (75 atoms): 16 to 28 s each on one H200.", "HSE06 search for a lower electronic state in our DFT code (75 atoms): 2,673 s on 32 vCPUs (Intel Xeon).", "screened hybrid single point with a search for a lower electronic state in our DFT code (75 atoms): 1,711 s on 32 vCPUs (Intel Xeon).", "r²SCAN+rVV10 spin–orbit single point with a search for a lower electronic state in our DFT code (75 atoms): 326 s on 32 vCPUs (Intel Xeon)."]}